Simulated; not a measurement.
{"formula": "Sc5Ge3", "space_group": "P6_3/mcm", "property": "Raman spectrum", "method": {"name": "harmonic modes at Γ, from force constants by perturbation theory in r²SCAN", "program": "The DFT code, with our own scripts for the modes and their symmetries", "known_error": "In our tests on 8 metals, half of 23 measured Raman lines were met within 2.1%, but three were 13 to 15% off."}, "notes": ["The lines' areas aren't calculated.", "The k-points can move a metal's low modes far: in our tests a denser mesh raised one by half in one metal, and made a large imaginary one real in another."], "caution": "Some of these results are doubtful; see the notes after them.", "structure": {"cell": {"a": 7.936, "c": 5.902}, "sites": [["Sc", "4d", "1/3", "2/3", 0], ["Sc", "6g", 0.2412, 0, 0.25], ["Ge", "6g", 0.607, 0, 0.25]], "relaxed_in": "r²SCAN", "starting_structure": "a calculated one from the Materials Project"}, "values": {"lines_allowed_by_symmetry": 10, "strongest_line_cm-1": null, "strongest_line_percent_of_area": null, "strongest_line_efficiency_1e-9_per_cm_per_sr": null, "total_efficiency_1e-9_per_cm_per_sr": null, "lines": [{"frequency_cm-1": 65, "symmetry": "E1g", "kinetic_energy_and_motion": "Ge 58%, Sc 42%"}, {"frequency_cm-1": 130, "symmetry": "E2g", "kinetic_energy_and_motion": "Ge 65%, Sc 35%"}, {"frequency_cm-1": 133, "symmetry": "E1g", "kinetic_energy_and_motion": "Sc 90%"}, {"frequency_cm-1": 149, "symmetry": "E2g", "kinetic_energy_and_motion": "Sc 86%"}, {"frequency_cm-1": 170, "symmetry": "A1g", "kinetic_energy_and_motion": "Ge 88%"}, {"frequency_cm-1": 189, "symmetry": "E2g", "kinetic_energy_and_motion": "Ge 81%, Sc 19%"}, {"frequency_cm-1": 212, "symmetry": "E1g", "kinetic_energy_and_motion": "Sc 68%, Ge 32%; stretches Sc–Ge"}, {"frequency_cm-1": 229, "symmetry": "E2g", "kinetic_energy_and_motion": "Sc 74%, Ge 26%; stretches Sc–Ge"}, {"frequency_cm-1": 239, "symmetry": "A1g", "kinetic_energy_and_motion": "Sc 88%"}, {"frequency_cm-1": 277, "symmetry": "E2g", "kinetic_energy_and_motion": "Sc 86%; stretches Sc–Ge"}], "optical_modes_by_where_symmetry_allows_them": {"Raman": "2A1g + 3E1g + 5E2g", "infrared": "2A2u + 4E1u", "neither Raman nor infrared": "3A2g + B1g + 3B1u + 2B2g + 2B2u + 3E2u"}}, "ground_state": {"method": "r²SCAN", "program": "dft", "energy_above_hull_meV_per_atom": 0, "magnetic_order": "none"}, "notes_on_the_results": {"notes": ["In r²SCAN the crystal has no gap, so any laser would be in resonance.", "A separate calculation of its harmonic spectrum, by frozen waves, found no imaginary mode at its own wavevectors."]}, "run_times": {"this_property": ["r²SCAN DFPT Γ-point phonons with their ground state (16 atoms, 441 k-points): 27 min on 16 vCPUs (AMD EPYC)."]}}